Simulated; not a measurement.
{"film": "CuAl2", "face": "θ-CuAl₂(101)", "precursor": "Cu(acac)2", "co_reactants": ["AlH3(N(CH3)3)"], "abbreviations": {"Hacac": "acetylacetone (enol), C5H8O2", "acac": "acetylacetonate, C5H7O2"}, "about": "A calculated cycle of thermal atomic layer deposition (ALD), in growth on one face of the film itself, so it says nothing of nucleation on another material. Its values are calculated, and use a measurement only where they say so. The precursor and the process may never have been tried, and volatility wasn't calculated. * marks an adsorbed species, (g) a gas and (s) a solid. Formulas show which atoms are joined, and no multiple bonds.", "caveat": "In rev-vdW-DF2's tests of this slab with Cl, CO and an adatom, a finer k-mesh than the energies' moved an energy of adsorption by up to 0.03 eV (2.5%), a wider cell (where the site was the same) by 0.01 eV (1.1%), and more held layers by 0.11 eV (10.4%), where the percentages are of those energies' mean size. By rev-vdW-DF2's static energies this ending would take up more Al even at the film's Al-poor limit, so a lone fragment here binds to a face that would probably be partly covered. The film is taken to be this form of the crystal, though it may grow in another, or be amorphous.", "series": ["Thermal ALD on θ-CuAl₂(101) with AlH3(N(CH3)3), in which the metal's precursor changes", "Thermal ALD on θ-CuAl₂(101) from Cu(acac)2, in which the co-reactant changes", "Thermal ALD from Cu(acac)2 and AlH3(N(CH3)3), in which the film or its face changes"], "conditions": "Cu(acac)2 at 10 Pa for 2 s, then AlH3(N(CH3)3) at 100 Pa for 10 s, each followed by 5 s in vacuum.", "method": {"slab": "The slab was cut from the crystal at rev-vdW-DF2's lattice (a = 6.044, c = 4.870 Å), and is 6.3 Å thick, with its lowest 42% of atoms held and Al and Cu outermost. In rev-vdW-DF2 its surface energy is 20% above that of the lowest face that was tried, (001), at chemical potentials midway between those of the film's equilibria with its two neighbouring solids.", "dft": "Plane-wave PAW DFT in our DFT code. Each adsorbed fragment and each step was calculated alone on a slab about 11 to 14 Å wide. Learned potentials proposed poses and paths, and rev-vdW-DF2 gave the structures and the adsorbates' harmonic vibrations. r²SCAN+rVV10, optB88-vdW and RPBE are single points on those. optB88-vdW is close kin to rev-vdW-DF2, so their agreement shows little. RPBE has no dispersion, and can leave a molecule unbound on those structures, which acts as a false barrier to its landing, so its kinetics means little for bulky precursors.", "network": "The steps were listed by rule: the loss of each ligand, the scissions of small fragments, chosen transfers of H and of ligands, and the ways to volatile products. A step outside that list may be faster. A metal complex or silane that any of our cycles doses is taken only in the pose in which it lands, even where a step makes it on the face. Some have a form that is lower by 0.2 to about 2 eV, so such a step can be far too slow. A larger ligand breaks down only by the one or two routes that a rough search with the learned potential PET-MAD found easiest, and takes H in one order. That choice matters: for one Ru precursor, adding other cycles' carbon fragments cut the growth 7 to 600 times, and the precursor's own deposition thousands of times. The co-reactant by itself runs on all this cycle's steps, which depend on the precursor's ligands, so its own deposit, and whether growth counts as self-limited, can differ greatly between cycles on one face.", "rates": "Harmonic transition-state theory, on the adsorbates' own modes less a saddle's lowest, with those under 50 cm⁻¹ raised to that, and ideal gases with their full entropy. There's no tunnelling, and equivalent paths count once. Diffusion and a molecule's landing in its adsorbed state are assumed to have no barrier. An atom joins or leaves a solid, with no barrier, as a bare adatom. On a flat face a lone one usually lies well above the solid, so the last ligand may leave more easily at a real step or island. A metal atom can also do so with one of the face's O, as at a kink, and in a further run with one halogen. Either can give etching, which may or may not be real. Where DFT's layers of a compound film's own elements, or of Al or Zn, gather into islands, atoms also pass straight between those and the solids, which can speed etching as well as growth, though a step's values are a lone adatom's. Other atoms first have to leave theirs.", "simulation": "Our own mean-field rate equations, with 15 sites a nm² and nothing fitted to measurements, ran from the clean face for up to 100 cycles. Residues can go on building up for thousands, so even a growth that isn't marked as still changing may later fall, or stop. By-products never return, one with a metal, Si or B but no C or H leaves no faster than its vapour pressure in that functional allows (where it isn't also a reactant, and the calculated solids and 100 Pa of O2 can make it up; RPBE's is often many powers of ten above the others', and can give false etching), and the face keeps its structure. In a cycle, residues stay on top and block the face, and a solid that their chemical potentials favour is only noted. The precursor was also run by itself, on the steps that all its cycles on this face share, and once more with its metal's carbides, nitrides, oxides and phosphides free to grow and one atomic layer of the film within reach. Any carbon of its own can also become graphite, with no barrier, in a third such run, and in no other. In those three its own O, and its N except on a nitride, are crowded as its other fragments are. No other solid has a surface of its own, so the model can miss the growth of an oxide that ends a real window. The cycles ended sooner only where they repeated exactly, or were very slow to integrate. Any others are marked as still changing if their deposit varied by over 5% plus 0.005 atoms a nm² in the last 30, unless they swing. A swing's mean can depend on the time steps. The metal and each calculated compound of the film's two elements can grow, with no barrier to nucleation or to mixing, though a bare metal atom reaches a compound only through its pure solid, and one atomic layer of the earlier film can react in each cycle, or in the whole of a reactant's run by itself. Many windows rest on that depth. Bare foreign adatoms that are under 1e-20 a site name no solid, unless the face also holds islands of them, or bare carbon chains.", "crowding": "A fragment's binding weakens as in DFT's layers of it, or of one with the same two or more atoms other than H, and steeply beyond the densest, which a small cell can make too sharp for a large ligand. Any other, and NH3, is raised by the layer's spreading pressure times its van der Waals footprint, and if it's volatile by at most its binding. Any attraction in DFT's layers is left out, unless single atoms gather into islands. A gas with a calculated vapour pressure counts as volatile above 1e-4 Pa, a sharp switch that can itself start or stop the growth. Only this cycle's own layers lend their curves, so another cycle on this face may crowd the same fragment differently. A molecule that may lie on top of the layer takes almost no room, so one that evaporates slowly can pile up past a layer. A metal complex's saddle is raised as its reactants are, and any other by the mean of its two sides. There are no hydrogen bonds between unlike species, so NH3 and H2O are hindered too much. In 5678 of our rev-vdW-DF2 calculations of a fragment or a saddle in a layer of another, made after this rule was chosen, the mean rise was 0.52 eV, and 0.80 eV by this rule, whose mean error was 0.50 eV (77% of the rises' mean size). 40% of those layers were of O, CO, Cl or F, and 75% on pure metals. A full layer can jam, since a step's products need their whole size in it, which can give a false lack of growth. Growth can be very sensitive to those sizes: making one residue 7% smaller cut one cycle's a hundredfold, and giving fragments that differ only in H their own sizes, in place of one, moved some onsets by over 200 K, in several functionals alike. The model also assumes that H crowds only H, that bare metal atoms crowd only each other, that a co-reactant's own O, N, halogen, Si, B, Al or Zn species crowd only each other (but for O beside a halide or oxide precursor), and that all the rest crowd each other. In DFT's layers those groups do crowd each other. The assumption stands in for a real layer's defects and for reactions on top of it, so the groups' amounts can add up to more than a real face holds. One further run has a single group. Where a layer was calculated in two cells, and its lone fragment binds more strongly in the wider one than in the narrower, that gain is left out, as is any smaller repulsion. Once off its Al, the alane's amine is crowded with the precursor's residues, on its own layer's curve, but is raised by at most its binding."}, "checks_against_measurements": ["This model missed our pass mark against published processes (70% of each outcome right, and temperatures within 50 K, better than guessing their median and 75% in order). So did an earlier version, whose cases guided its changes. It ran at its own doses, on flat faces, and is fitted to no case, but wasn't built blind to any. Growth counted, self-limited or not, at any temperature that the paper tried, unless one foreign solid stayed favoured. The figures are rev-vdW-DF2's. Its new cases are too few for a pass. Of 6 processes that grew the metal, it grew it in 3, but all of those are just old cases with one more dose. In 6 that grew an oxide or a nitride, it grew no metal, but nothing else either. For 7 precursors, its temperatures of decomposition were a mean 219 K from the published ones (42% of the absolute temperature; +162 K with its sign), or 120 K (23%; +40 K) if their carbon can become graphite, against 85 K for guessing their median. Many of the published ones are only upper bounds, and one is disputed. On the old cases, which are no test of the changes, it grew the metal in 19 of the 24 that did (RPBE in 4, and rev-vdW-DF2 in 2 if every adsorbate crowds every other), and wrongly in 3 of the 11 that didn't. It was off by 78 K (16%; +58 K) in 18 lowest reported temperatures of growth, against 47 K for guessing, and by 267 K (50%; +255 K) in 8 of decomposition, or 126 K (24%; +37 K) with graphite, against 86 K. Temperatures outside 50 to 650 °C count as those ends, and without graphite 9 of the 15 precursors didn't decompose below 650 °C. Most of the processes that grew the metal burn the ligands of Ru, Rh or Ir, and none confirms the model's growth from a chloride, or of a silicide or an aluminide.", "The model also missed our pass mark on published processes for Co, Cu, Ni, Pt, W and four nitrides, with no silicide or aluminide among them. They were listed beforehand, but the model was then changed after runs on closely related cycles, and a few weren't calculated. In rev-vdW-DF2 it grew the metal in 13 of 15 that did (7 if every adsorbate crowds every other, and 4 in RPBE), though two of those were only a Cu precursor's own decomposition. The count stayed at 13 until more of nitrogen's steps were added, which made it 14, but that came after these results had been seen, so the gain is no test. It grew the metal in just 2 of 12 more that had been set aside as poorer tests. It grew a conducting nitride in 2 of 10 that did, and only from 450 °C. Of 28 that gave an oxide, another nitride or nothing, it wrongly grew the conductor in 11 (4 with that crowding), and nothing in 14. With O₂ or O₃ as the only co-reactant, all 12 processes of Co, Cu, Ni and W really gave oxides, but it gave the metal in 7. It was off by a mean 122 K (23% of the absolute temperature; +89 K with its sign) in 11 lowest reported temperatures of growth, most of all on the nitrides, against 79 K for guessing their median. In 11 temperatures of decomposition, many only bounds and none on Cu or Ni, it was off by 264 K (51%; +264 K), or 135 K (26%; +84 K) with graphite, against 66 K. Those figures count as 650 °C the 2 that didn't grow below that, and the 7 that didn't decompose (1 with graphite).", "Against the tabulated enthalpies of 26 whole reactions of 12 precursors (halides, carbonyls and RuO₄), for each molecule of precursor, the mean absolute error was 1.57 eV (47% of the mean size) in rev-vdW-DF2, 1.59 (47%) in r²SCAN+rVV10, 1.94 (57%) in optB88-vdW and 1.76 (52%) in RPBE. Every one was too far uphill in every method, so the methods' spread doesn't show this error. VASP repeated three of them in all but RPBE, and was a further 0.05 to 0.36 eV uphill (2% to 13% of the error). In rev-vdW-DF2, 93 differences between them of over 0.3 eV (5.1 on average) were 15% off, and 95% had the right sign. So rev-vdW-DF2 missed our pass mark (0.5 eV and 15%). For 3 that burn two precursors' ligands, the mean absolute error was 5.53 eV (8.9% of the mean size) in rev-vdW-DF2, 4.46 (7.1%) in r²SCAN+rVV10, 5.67 (9.1%) in optB88-vdW and 4.88 (7.8%) in RPBE. So rev-vdW-DF2 missed our pass mark (the same).", "Against 15 barriers of small molecules on Ru, Rh, Ir and NiAl, derived from measurements (three are those of functionals that match molecular beams, one of them RPBE), the mean absolute error was 0.41 eV (46% of the mean size) in rev-vdW-DF2, 0.50 (55%) in r²SCAN+rVV10, 0.35 (39%) in optB88-vdW and 0.16 (18%) in RPBE. On average rev-vdW-DF2 put the 7 from the gas 0.56 eV (77%) too low, the 5 splittings on the surface 0.29 eV (31%) too low and the 3 recombinations 0.28 eV (22%) too high. In rev-vdW-DF2, 29 differences between them of over 0.2 eV (0.87 on average) were 58% off, and 86% had the right sign. So rev-vdW-DF2 missed our pass mark (0.2 eV and 25%, with differences under 50% off and 85% right in sign). RPBE met it. Trends between faces are barely tested. No measured case had a halogen, a precursor or a large ligand, or was on Mo or a silicide.", "Against 9 binding energies of H, O and small molecules on Ru, Rh and Ir, derived from measurements, the mean absolute error was 0.33 eV (29% of the mean size) in rev-vdW-DF2, 0.49 (43%) in r²SCAN+rVV10, 0.33 (29%) in optB88-vdW and 0.29 (25%) in RPBE. In rev-vdW-DF2, all of them were too strong. RPBE's error is mostly that of NH₃ and two alkanes, which it binds too weakly or not at all. In rev-vdW-DF2, 7 differences between them of over 0.2 eV (0.61 on average) were 25% off, and 100% had the right sign. So rev-vdW-DF2 missed our pass mark (0.2 eV and 25%, with differences under 50% off and 85% right in sign). Trends between faces are barely tested. No measured case had a halogen, a precursor or a large ligand, or was on Mo or a compound."], "this_network": {"fragments": 89, "steps": {"with a saddle": 134, "with no saddle on their lowest proposed path": 3, "with an estimated top": 1}, "layers": 20}, "how_steps_are_given": "Each functional's list is the reaction energy and the barrier (electronic, in eV), and log10 of the rate constant per second at 200, 300 and 400 °C. All are for the bare face, and count from reactants that lie apart, so crowding changes them. A rate is the constant times each reactant's coverage, and a landing's is for one site at its dose's pressure. The bonds and the prefactor are rev-vdW-DF2's, and the prefactor goes with the electronic barrier at 300 °C. The lists of fastest steps rank only scissions, chosen transfers and desorption, and not additions or most other reverse steps, which may be faster.", "cycle": {"simulation": "rev-vdW-DF2's at 50 °C", "outcome": "growth, off the film's composition, with solid Al2O3 favoured; the co-reactant by itself, from the clean face, goes on depositing its own metal", "its last cycle's balance for each Cu atom, to two figures, without traces but with side reactions, which an endless supply of gas can make huge": "Cu(acac)2(g) + 83 AlH3(N(CH3)3)(g) → 0.031 Cu2Al3(s) + 0.92 CuAl2(s) + 79 Al(s) + 2 AlH2(acac)(g) + 83 N(CH3)3(g) + 120 H2(g)", "route": "One closed route along that cycle's net flows, for one unit of CuAl2. Others run beside it, so its net reaction needn't be the balance.", "net": {"reaction": "Cu(acac)2(g) + 4 AlH3(N(CH3)3)(g) → CuAl2(s) + 2 AlH2(acac)(g) + 4 N(CH3)3(g) + 4 H2(g)", "electronic energy, and free energy at 200, 300 and 400 °C with each gas at 1 bar, in eV": {"rev-vdW-DF2": [-3.82, -7.05, -7.67, -8.29], "r²SCAN+rVV10": [-3.57, -6.81, -7.43, -8.05], "optB88-vdW": [-3.34, -6.58, -7.19, -7.82], "RPBE": [-4.34, -7.57, -8.19, -8.82]}, "agreement": "The functionals agree on the sign at 300 °C, where they differ by up to 1.00 eV, or 13% of its mean size.", "by_other_methods": {"about": "Enthalpy at 298 K, partly from measurement. The gases and the solid's free atoms are in each method, in Gaussians, with rev-vdW-DF2's vibrations. The atoms condense by their elements' measured enthalpies of sublimation (CRC Handbook, 2000), and a compound forms from its elements in rev-vdW-DF2. It has no spin–orbit coupling, whose lowering of a heavy atom would put deposition further downhill. No rate or simulation uses it. Against the tabulated enthalpies of 12 reductions of gaseous halides and oxides by H₂, the mean absolute error was 0.46 eV (20% of the mean size) in ωB97M-V, 0.55 (23%) in ωB97M(2) and 0.35 (15%) in CCSD(T). So ωB97M-V missed our pass mark (0.5 eV and 15%). On the 26 reactions by which the slabs' methods were checked, the mean absolute error was 0.72 eV (21% of the mean size) in ωB97M-V, 0.85 (25%) in ωB97M(2) and 0.32 (9.4%) in CCSD(T). On the 3 that burn ligands, the mean absolute error was 1.68 eV (2.7% of the mean size) in ωB97M-V, 1.68 (2.7%) in ωB97M(2) and 0.32 (2.1%) in CCSD(T) (on the 1 that gave a value). No scored case had Rh or Ir.", "enthalpy_at_25_°C_eV": {"ωB97M-V": -3.33, "ωB97M(2)": -3.35}}}, "doses": [{"dose": "Cu(acac)2", "sum": "4/3 Al(s) + Cu(acac)2(g) + 2/3 AlH3* + 2 Al* → CuAl2(s) + 2 AlH(acac)*", "steps": [{"step": "Cu(acac)2(g) → Cu(acac)2*", "rev-vdW-DF2": [-4.47, 0.0, 3.7, 3.7, 3.6], "r²SCAN+rVV10": [-4.61, 0.0, 3.7, 3.7, 3.6], "optB88-vdW": [-4.74, 0.0, 3.7, 3.7, 3.6], "RPBE": [-2.16, 0.0, 3.7, 3.7, 3.6]}, {"step": "Cu(acac)2* → Cu(acac)* + acac*, with no saddle by assumption", "note": "Many starts of Cu(acac)2* fell apart as they relaxed on the learned potential PET-MAD, so the simulation lets it split and rejoin with no saddle, beside any path that has one. DFT didn't test that.", "reaction_energy_eV": {"rev-vdW-DF2": -0.45, "r²SCAN+rVV10": -0.52, "optB88-vdW": -0.38, "RPBE": -0.81}}, {"step": "Cu(acac)* → Cu* + acac*", "note": "Its lowest proposed path had no saddle. Any further barrier is the height of a pose on that path over the lowest one.", "rev-vdW-DF2": [-0.21, 0.0, 13.0, 13.1, 12.9], "r²SCAN+rVV10": [-0.2, 0.0, 13.0, 13.1, 13.0], "optB88-vdW": [-0.21, 0.0, 13.0, 13.1, 13.1], "RPBE": [-0.24, 0.0, 12.7, 12.6, 12.6], "log10_prefactor": 13.1}, {"step": "AlH3* → AlH2* + H*", "times": "2/3", "rev-vdW-DF2": [-0.09, 0.2, 11.0, 11.4, 11.6], "r²SCAN+rVV10": [-0.24, 0.14, 11.8, 12.0, 12.1], "optB88-vdW": [-0.04, 0.25, 10.6, 11.0, 11.3], "RPBE": [-0.12, 0.23, 10.8, 11.2, 11.4], "bonds_at_the_saddle": "Al–H 2.49 Å", "log10_prefactor": 13.2}, {"step": "Al(s) → Al*", "times": "4/3", "reaction_energy_eV": {"rev-vdW-DF2": 0.02, "r²SCAN+rVV10": -0.05, "optB88-vdW": 0.02, "RPBE": 0.04}}, {"step": "Cu* → Cu(s)", "reaction_energy_eV": {"rev-vdW-DF2": 0.0, "r²SCAN+rVV10": 0.02, "optB88-vdW": -0.02, "RPBE": 0.13}}, {"step": "1/2 Cu(s) + Al* → 1/2 CuAl2(s)", "times": "2", "reaction_energy_eV": {"rev-vdW-DF2": -0.27, "r²SCAN+rVV10": -0.19, "optB88-vdW": -0.28, "RPBE": -0.27}}, {"step": "AlH2* + acac* → AlH2(acac)*", "times": "2", "note": "Its top is the highest of several saddles.", "rev-vdW-DF2": [-0.63, 0.39, 7.6, 8.3, 8.8], "r²SCAN+rVV10": [-0.73, 0.42, 7.4, 8.1, 8.6], "optB88-vdW": [-0.68, 0.36, 8.0, 8.6, 9.1], "RPBE": [-0.07, 0.6, 5.4, 6.5, 7.2], "bonds_at_the_saddle": "Al–O 1.95 Å", "log10_prefactor": 11.8}, {"step": "AlH2(acac)* → AlH(acac)* + H*", "times": "2", "rev-vdW-DF2": [-0.29, 0.15, 11.4, 11.6, 11.8], "r²SCAN+rVV10": [-0.35, 0.11, 11.8, 12.0, 12.1], "optB88-vdW": [-0.29, 0.21, 10.7, 11.0, 11.3], "RPBE": [-0.35, 0.09, 11.9, 12.1, 12.2], "bonds_at_the_saddle": "Al–H 1.92 Å", "log10_prefactor": 12.9}, {"step": "Al* + H* → AlH*", "times": "4/3", "rev-vdW-DF2": [0.29, 0.57, 7.4, 8.5, 9.2], "r²SCAN+rVV10": [0.44, 0.76, 5.5, 6.8, 7.8], "optB88-vdW": [0.25, 0.54, 7.8, 8.7, 9.4], "RPBE": [0.23, 0.62, 7.0, 8.1, 8.9], "bonds_at_the_saddle": "Al–H 2.01 Å", "log10_prefactor": 13.5}, {"step": "AlH* + H* → AlH2*", "times": "4/3", "rev-vdW-DF2": [0.13, 0.44, 8.7, 9.5, 10.0], "r²SCAN+rVV10": [0.33, 0.52, 7.9, 8.8, 9.5], "optB88-vdW": [0.04, 0.44, 8.7, 9.5, 10.1], "RPBE": [0.23, 0.48, 8.3, 9.2, 9.8], "bonds_at_the_saddle": "Al–H 2.24 Å", "log10_prefactor": 13.4}]}, {"dose": "AlH3(N(CH3)3)", "sum": "4 AlH3(N(CH3)3)(g) + 2 AlH(acac)* → 4/3 Al(s) + 2 AlH2(acac)(g) + 2/3 AlH3* + 2 Al* + 4 N(CH3)3(g) + 4 H2(g)", "steps": [{"step": "AlH3(N(CH3)3)(g) → AlH3(N(CH3)3)*", "times": "4", "rev-vdW-DF2": [-1.18, 0.0, 4.9, 4.9, 4.9], "r²SCAN+rVV10": [-1.4, 0.0, 4.9, 4.9, 4.9], "optB88-vdW": [-1.16, 0.0, 4.9, 4.9, 4.9], "RPBE": [-0.29, 0.0, 3.1, 2.7, 2.5]}, {"step": "AlH3(N(CH3)3)* → AlH2(N(CH3)3)* + H*", "times": "10/3", "rev-vdW-DF2": [-0.29, 0.22, 11.0, 11.4, 11.6], "r²SCAN+rVV10": [-0.42, 0.15, 11.8, 12.0, 12.1], "optB88-vdW": [-0.21, 0.27, 10.5, 10.9, 11.2], "RPBE": [-0.44, 0.21, 11.1, 11.4, 11.7], "bonds_at_the_saddle": "Al–H 2.06 Å", "log10_prefactor": 13.3}, {"step": "AlH3(N(CH3)3)* → AlH3* + N(CH3)3*", "times": "2/3", "rev-vdW-DF2": [-0.05, 0.65, 7.0, 8.2, 9.0], "r²SCAN+rVV10": [-0.08, 0.8, 5.4, 6.9, 7.9], "optB88-vdW": [-0.05, 0.62, 7.3, 8.4, 9.2], "RPBE": [-0.02, 0.51, 8.5, 9.4, 10.0], "bonds_at_the_saddle": "Al–N 3.19 Å", "log10_prefactor": 13.9}, {"step": "AlH2(N(CH3)3)* → AlH(N(CH3)3)* + H*", "times": "10/3", "rev-vdW-DF2": [-0.2, 0.18, 11.5, 11.8, 12.0], "r²SCAN+rVV10": [-0.39, 0.09, 12.4, 12.6, 12.7], "optB88-vdW": [-0.15, 0.21, 11.2, 11.5, 11.8], "RPBE": [-0.21, 0.22, 11.1, 11.4, 11.7], "bonds_at_the_saddle": "Al–H 2.01 Å", "log10_prefactor": 13.4}, {"step": "AlH(N(CH3)3)* → Al(N(CH3)3)* + H*", "times": "10/3", "rev-vdW-DF2": [-0.18, 0.29, 10.4, 10.9, 11.2], "r²SCAN+rVV10": [-0.35, 0.22, 11.1, 11.5, 11.7], "optB88-vdW": [-0.14, 0.31, 10.2, 10.7, 11.1], "RPBE": [-0.25, 0.29, 10.3, 10.8, 11.2], "bonds_at_the_saddle": "Al–H 2.13 Å", "log10_prefactor": 13.4}, {"step": "AlH(acac)* + H* → AlH2(acac)*", "times": "2", "rev-vdW-DF2": [0.29, 0.44, 8.2, 9.0, 9.6], "r²SCAN+rVV10": [0.35, 0.46, 8.0, 8.8, 9.4], "optB88-vdW": [0.29, 0.5, 7.6, 8.5, 9.1], "RPBE": [0.35, 0.44, 8.2, 9.0, 9.6], "bonds_at_the_saddle": "Al–H 1.92 Å", "log10_prefactor": 12.9}, {"step": "AlH2(acac)* → AlH2(acac)(g)", "times": "2", "rev-vdW-DF2": [1.55, 1.55, 3.6, 6.4, 8.3], "r²SCAN+rVV10": [1.86, 1.86, 0.2, 3.6, 6.0], "optB88-vdW": [1.64, 1.64, 2.6, 5.6, 7.7], "RPBE": [-0.08, 0.0, 13.0, 13.1, 13.1], "log10_prefactor": 20.0}, {"step": "Al(N(CH3)3)* → Al* + N(CH3)3*", "times": "10/3", "rev-vdW-DF2": [0.11, 0.69, 6.3, 7.5, 8.4], "r²SCAN+rVV10": [0.08, 0.86, 4.5, 6.0, 7.1], "optB88-vdW": [0.1, 0.67, 6.5, 7.7, 8.6], "RPBE": [0.3, 0.61, 7.2, 8.3, 9.0], "bonds_at_the_saddle": "Al–N 3.21 Å", "log10_prefactor": 13.6}, {"step": "N(CH3)3* → N(CH3)3(g)", "times": "4", "rev-vdW-DF2": [1.04, 1.04, 6.4, 8.1, 9.3], "r²SCAN+rVV10": [1.25, 1.25, 4.3, 6.3, 7.8], "optB88-vdW": [1.1, 1.1, 5.8, 7.6, 8.9], "RPBE": [0.23, 0.23, 13.0, 13.1, 13.1], "log10_prefactor": 17.3}, {"step": "2 H* → H2*", "times": "4", "rev-vdW-DF2": [0.45, 1.13, 1.8, 3.9, 5.4], "r²SCAN+rVV10": [0.78, 1.2, 1.1, 3.3, 4.8], "optB88-vdW": [0.41, 1.2, 1.1, 3.3, 4.9], "RPBE": [0.34, 1.17, 1.5, 3.6, 5.1], "bonds_at_the_saddle": "H–H 1.23 Å", "log10_prefactor": 13.9}, {"step": "H2* → H2(g)", "times": "4", "rev-vdW-DF2": [0.04, 0.04, 11.5, 11.4, 11.4], "r²SCAN+rVV10": [0.04, 0.04, 11.6, 11.5, 11.4], "optB88-vdW": [0.06, 0.06, 11.4, 11.3, 11.3], "RPBE": [-0.01, 0.0, 12.1, 11.9, 11.7], "log10_prefactor": 11.8}, {"step": "Al* → Al(s)", "times": "4/3", "reaction_energy_eV": {"rev-vdW-DF2": -0.02, "r²SCAN+rVV10": 0.05, "optB88-vdW": -0.02, "RPBE": -0.04}}]}]}, "competing_reactions": {"fastest_steps_of_each_reactant_and_ligand": {"Cu(acac)2*": [{"step": "Cu(acac)2* → Cu(acac)* + acac*", "note": "Its lowest proposed path had no saddle. Any further barrier is the height of a pose on that path over the lowest one. In DFT further bonds parted beyond its top.", "rev-vdW-DF2": [-0.45, 0.0, 13.0, 13.1, 13.1], "r²SCAN+rVV10": [-0.52, 0.0, 13.0, 13.1, 13.1], "optB88-vdW": [-0.38, 0.0, 13.0, 13.1, 13.1], "RPBE": [-0.81, 0.0, 13.0, 13.1, 13.1], "log10_prefactor": 13.1}, {"step": "Cu(acac)2* → Cu(CH3C(O)CHC(CH2)O)(acac)* + H*", "rev-vdW-DF2": [0.23, 0.77, 5.1, 6.2, 7.0], "r²SCAN+rVV10": [0.02, 0.74, 5.3, 6.4, 7.2], "optB88-vdW": [0.28, 0.79, 4.8, 6.0, 6.9], "RPBE": [0.52, 1.01, 2.4, 4.1, 5.2], "bonds_at_the_saddle": "C–H 1.75 Å", "log10_prefactor": 13.0}, {"step": "Cu(acac)2* + H* → Cu(acac)* + Hacac*", "note": "Its top isn't a converged saddle, but is held where a learned potential's was.", "rev-vdW-DF2": [0.51, -0.8, 1.6, 3.3], "r²SCAN+rVV10": [0.61, 1.5, -2.5, 0.2, 2.1], "optB88-vdW": [0.57, 1.44, -1.8, 0.8, 2.6], "RPBE": [0.54, 1.49, -2.4, 0.3, 2.2], "log10_prefactor": 13.4}, {"step": "Cu(acac)2* → Cu(acac)2(g)", "rev-vdW-DF2": [4.47, 4.47, -28.4, -20.1, -14.4], "r²SCAN+rVV10": [4.61, 4.61, -29.8, -21.4, -15.4], "optB88-vdW": [4.74, 4.74, -31.2, -22.5, -16.4], "RPBE": [2.16, 2.16, -3.7, 0.2, 2.9], "log10_prefactor": 19.2}], "AlH3(N(CH3)3)*": [{"step": "AlH3(N(CH3)3)* → AlH2(N(CH3)3)* + H*", "values": "as above"}, {"step": "AlH3(N(CH3)3)* → AlH3* + N(CH3)3*", "values": "as above"}, {"step": "AlH3(N(CH3)3)* → AlH3(N(CH3)3)(g)", "rev-vdW-DF2": [1.18, 1.18, 5.3, 7.4, 8.8], "r²SCAN+rVV10": [1.4, 1.4, 3.0, 5.5, 7.2], "optB88-vdW": [1.16, 1.16, 5.6, 7.6, 9.0], "RPBE": [0.29, 0.29, 13.0, 13.1, 13.1], "log10_prefactor": 17.8}], "acac*": [{"step": "acac* → CH3CCHC(CH3)O* + O*", "rev-vdW-DF2": [-0.79, 0.41, 7.7, 8.3, 8.8], "r²SCAN+rVV10": [-0.97, 0.46, 7.2, 7.9, 8.4], "optB88-vdW": [-0.95, 0.36, 8.2, 8.8, 9.1], "RPBE": [0.22, 1.1, 0.3, 2.3, 3.6], "bonds_at_the_saddle": "C–O 1.94 Å", "log10_prefactor": 12.0}, {"step": "acac* → CH3C(O)CHC(CH2)O* + H*", "rev-vdW-DF2": [0.11, 1.04, 2.7, 4.3, 5.5], "r²SCAN+rVV10": [0.02, 1.05, 2.6, 4.2, 5.4], "optB88-vdW": [0.16, 1.06, 2.5, 4.1, 5.3], "RPBE": [0.54, 1.29, 0.1, 2.1, 3.6], "bonds_at_the_saddle": "C–H 1.70 Å", "log10_prefactor": 13.5}], "N(CH3)3*": [{"step": "N(CH3)3* → N(CH3)3(g)", "values": "as above"}, {"step": "N(CH3)3* → CH3N(CH2)CH3* + H*", "rev-vdW-DF2": [0.36, 1.56, -2.4, 0.2, 2.1], "r²SCAN+rVV10": [0.23, 1.48, -1.5, 0.9, 2.7], "optB88-vdW": [0.37, 1.65, -3.4, -0.6, 1.4], "RPBE": [0.53, 1.73, -4.2, -1.2, 0.8], "bonds_at_the_saddle": "C–H 1.67 Å", "log10_prefactor": 13.9}]}, "the_precursor_alone": {"about": "One dose and purge of the precursor on the clean face at 400 °C, in rev-vdW-DF2's simulation.", "gases_given_off_less_taken_up_per_nm2": {"H2(g)": 4.8, "Cu(acac)2(g)": -2.5, "CH3CCH(g)": 0.4, "C2H2(g)": 0.36, "CH3CHCHC(CH3)O(g)": 0.34, "C2H4(g)": 0.0052}, "left_on_each_nm2": {"O*": 5.3, "Al*": 3.0, "CHCC*": 2.9, "Al(acac)*": 2.2, "Cu*": 2.0, "CH3CCHCCH2*": 0.37}, "one_of_its_routes": "CuAl2(s) + Cu(acac)2(g) → 2 Al(acac)* + 2 Cu*", "steps": [{"step": "Cu(acac)2(g) → Cu(acac)2*", "values": "as above"}, {"step": "Cu(acac)2* → Cu(acac)* + acac*, with no saddle by assumption", "values": "as above"}, {"step": "Cu(acac)* → Cu* + acac*", "values": "as above"}, {"step": "1/2 CuAl2(s) → 1/2 Cu(s) + Al*", "times": "2", "reaction_energy_eV": {"rev-vdW-DF2": 0.27, "r²SCAN+rVV10": 0.19, "optB88-vdW": 0.28, "RPBE": 0.27}}, {"step": "Al* + acac* → Al(acac)*", "times": "2", "note": "Its top is the highest of several saddles.", "rev-vdW-DF2": [-0.12, 0.63, 6.3, 7.5, 8.3], "r²SCAN+rVV10": [-0.12, 0.85, 3.9, 5.5, 6.6], "optB88-vdW": [-0.15, 0.57, 7.0, 8.0, 8.7], "RPBE": [0.15, 0.74, 5.2, 6.5, 7.5], "bonds_at_the_saddle": "Al–O 2.24 Å", "log10_prefactor": 13.0}, {"step": "Cu(s) → Cu*", "reaction_energy_eV": {"rev-vdW-DF2": 0.0, "r²SCAN+rVV10": -0.02, "optB88-vdW": 0.02, "RPBE": -0.13}}]}, "by_thermodynamics": {"about": "Each reactant's most favourable overall reaction by itself or with the film, whatever its rate, among the calculated solids and this network's gases, by rev-vdW-DF2's free energy at 300 °C.", "Cu(acac)2": {"reaction": "17 CuAl2(s) + Cu(acac)2(g) → 4/3 Al2O3(s) + 10/3 Al4C3(s) + 18 CuAl(s) + 7 H2(g)", "electronic energy, and free energy at 200, 300 and 400 °C with each gas at 1 bar, in eV": {"rev-vdW-DF2": [-17.34, -20.57, -20.88, -21.2], "r²SCAN+rVV10": [-19.8, -23.02, -23.34, -23.66], "optB88-vdW": [-19.95, -23.18, -23.49, -23.81], "RPBE": [-11.14, -14.36, -14.67, -14.99]}, "agreement": "The functionals agree on the sign at 300 °C, where they differ by up to 8.82 eV, or 43% of its mean size."}, "AlH3(N(CH3)3)": {"reaction": "4 CuAl2(s) + AlH3(N(CH3)3)(g) → Al4C3(s) + 4 CuAl(s) + AlN(s) + 6 H2(g)", "electronic energy, and free energy at 200, 300 and 400 °C with each gas at 1 bar, in eV": {"rev-vdW-DF2": [-2.93, -6.32, -6.81, -7.31], "r²SCAN+rVV10": [-3.4, -6.79, -7.28, -7.78], "optB88-vdW": [-3.58, -6.97, -7.46, -7.96], "RPBE": [-1.53, -4.92, -5.4, -5.91]}, "agreement": "The functionals agree on the sign at 300 °C, where they differ by up to 2.06 eV, or 31% of its mean size."}}, "decomposition_in_the_gas": {"method": "Single points in Gaussian bases in our DFT code, on PBE0-D3(BJ) structures, for the single steps that a search with the learned potential OrbMol-v2 found likeliest. Saddles have transition-state theory's rates, and bonds that break without one a ceiling, from rejoining at every collision. The rates are for 10 Pa of the vapour in 100 Pa of N2, and are forward ones alone, so less is lost where the products rejoin. Surfaces, chains and routes of several steps aren't counted, and can be far faster. Against 5 measured rates of silanes' and aluminium alkyls' eliminations at high pressure, the rates were off by a mean factor of 18.1 in ωB97M-V, 19.8 in PBE0-D3(BJ) and 86.0 in r²SCAN-D4. As free-energy barriers, in ωB97M-V, 8 differences between them of over 0.2 eV (0.68 on average) were 29% off, and 100% had the right sign. So ωB97M-V missed our pass mark (tenfold, with differences under 50% off and 85% right in sign). No transition metal's rate was checked, nor the slowing at low pressure. These rates aren't in the simulation.", "Cu(acac)2": {"fastest_at_400_°C": "Cu(acac)2 → Cu(acac) + acac", "log10 of a ceiling on the calculated channels' forward rate per second at 200, 300 and 400 °C": {"ωB97M-V": [-11.2, -6.0, -2.1], "PBE0-D3(BJ)": [-11.6, -6.8, -3.0], "r²SCAN-D4": [-8.2, -4.2, -1.4], "ωB97M(2)": [-9.2, -4.1, -0.4]}}, "AlH3(N(CH3)3)": {"fastest_at_400_°C": "AlH3(N(CH3)3) → AlH3 + N(CH3)3", "log10 of a ceiling on the calculated channels' forward rate per second at 200, 300 and 400 °C": {"ωB97M-V": [2.3, 4.2, 5.3], "PBE0-D3(BJ)": [2.3, 4.2, 5.3], "r²SCAN-D4": [2.0, 4.1, 5.2], "ωB97M(2)": [2.2, 4.2, 5.3], "CCSD(T)": [2.1, 4.1, 5.3]}}}}, "simulated_growth": {"about": "Simulated every 25 °C. Growth is the metal's atoms a nm² in the last cycle, and counts from 0.15. It's unlimited, as in chemical vapour deposition, if it's over 30 or if a dose of the precursor by itself still deposits over a quarter as much after 200 to 1,900 s of it, on the shared steps, which lack any traps or routes that this cycle's add. That deposit may then still be changing, by tenfold or more. What one reactant deposits otherwise is named at about that share, and etching is a net loss of the metal. Such rates assume an endless supply of gas. Self-limited growth needn't be saturated, since the cycle may clear the residues that stop a reactant by itself. A window is where growth is self-limited, the metal's share of the deposit is within 9 at.% of the film's, the precursor doesn't go on depositing with its residues, and no foreign solid is named. One is named only if it's favoured at the end of every dose (in unlimited growth, of the precursor's), among the elements and the incomplete set of compounds, nearly all binary, that were calculated. The face also has to hold over one atom a nm² of each of its foreign elements, even if only in whole ligands, so a solid may be favoured within a window too. Of several, the one that gains most for each of its atoms is named, though another may be more stable. All four functionals put every checked deposition from a halide, a carbonyl or RuO4 too far uphill, by about half of its enthalpy's mean size, so a lack of growth, or etching, may be false even where they agree.", "doubt": "Any metal from the precursor by itself grows at this compound face's rates, though it would soon cover the face, so such growth may be false. As the precursor lands, a ligand already lets go of much of its hold on the metal, so its binding includes that, and its first barriers aren't those of the whole molecule. Whether a search finds such a form is partly chance, and can make similar precursors' binding differ by over 2 eV. The precursor's carbon has no sink in the model's main runs, so any that stays shuts the face, and limits the growth by assumption. A lack of deposition by the precursor alone, or a window's upper end, is therefore no sign that it's stable. In the other limit, if its carbon can also become graphite with no barrier, which may be too easy, the precursor alone still stops up to 650 °C in rev-vdW-DF2. Other residues, or fragments that don't reach bare C, can still shut the face, so that is no sign of stability either. Near or below the simulated amounts of O*, DFT's layers rebuild the face or react, so their saturation is unsure, and a real face may go on reacting.", "rev-vdW-DF2": {"outcomes": {"50 °C": "growth, off the film's composition, with solid Al2O3 favoured; the co-reactant by itself, from the clean face, goes on depositing its own metal", "75 to 175 °C": "the cycles deposit an excess of the co-reactant's metal, with solid Al2O3 favoured; the co-reactant by itself, from the clean face, goes on depositing its own metal", "200 to 575 °C": "the cycles deposit an excess of the co-reactant's metal, off the film's composition, with solid Al2O3 favoured; the co-reactant by itself, from the clean face, goes on depositing its own metal", "600 to 625 °C": "the cycles deposit an excess of the co-reactant's metal, off the film's composition, with solid Al2O3 favoured; a dose converts or removes nearly all of the main solid within reach, so the amounts may depend on that assumed depth; the co-reactant by itself, from the clean face, goes on depositing its own metal", "650 °C": "the cycles deposit an excess of the co-reactant's metal, off the film's composition; a dose converts or removes nearly all of the main solid within reach, so the amounts may depend on that assumed depth; the co-reactant by itself, from the clean face, goes on depositing its own metal"}, "°C": [100, 150, 200, 250, 300, 350, 400], "Cu in a cycle": [0, 0, 0.49, 1.2, 1.2, 1.2, 1.2], "Al in a cycle": [430, 4400, 34000, 180000, 740000, 2300000, 5600000], "Cu from the precursor alone, with no sink for its carbon": [0, 0, 0, 0, 0, 0, 0], "Cu from the precursor alone, if its residues can form solids, and its carbon graphite, with no barrier": [0, 0, 0, 0, 0.0072, 0.017, 0], "atoms from AlH3(N(CH3)3) alone, in one dose after a long exposure of the clean face": [9600, 130000, 910000, 3600000, 8500000, 11000000, 11000000], "still_changing_in_the_last_cycle": "175 to 200 and 325 °C", "C left in broken ligands by its first dose": [11, 11, 11, 11, 11, 11, 10]}, "r²SCAN+rVV10": {"outcomes": {"50 °C": "the cycles deposit an excess of the co-reactant's metal, off the film's composition, with solid Al2O3 favoured; the co-reactant by itself, from the clean face, goes on depositing its own metal", "75 to 175 °C": "the cycles deposit an excess of the co-reactant's metal, with solid Al2O3 favoured; the co-reactant by itself, from the clean face, goes on depositing its own metal", "200 °C": "the cycles deposit an excess of the co-reactant's metal, off the film's composition, with solid Al2O3 favoured; the co-reactant by itself, from the clean face, goes on depositing its own metal", "225 °C": "the cycles deposit an excess of the co-reactant's metal, with solid Al2O3 favoured; the co-reactant by itself, from the clean face, goes on depositing its own metal", "250 to 650 °C": "the cycles deposit an excess of the co-reactant's metal, off the film's composition, with solid Al2O3 favoured; the co-reactant by itself, from the clean face, goes on depositing its own metal"}, "°C": [100, 150, 200, 250, 300, 350, 400], "Cu in a cycle": [0, 0, 0.31, 1.2, 1.2, 0.64, 0.44], "Al in a cycle": [4200, 48000, 280000, 1100000, 3700000, 7200000, 10000000], "Cu from the precursor alone, with no sink for its carbon": [0, 0, 0, 0, 0, 0, 0], "Cu from the precursor alone, if its residues can form solids, and its carbon graphite, with no barrier": [0, 0, 0, 0, 0, 0.0082, 0], "atoms from AlH3(N(CH3)3) alone, in one dose after a long exposure of the clean face": [5300, 110000, 1200000, 8000000, 12000000, 11000000, 11000000], "still_changing_in_the_last_cycle": "50, 200 to 250 and 350 to 500 °C", "C left in broken ligands by its first dose": [10, 10, 11, 11, 11, 11, 11]}, "optB88-vdW": {"outcomes": {"50 to 175 °C": "the cycles deposit an excess of the co-reactant's metal, with solid Al2O3 favoured; the co-reactant by itself, from the clean face, goes on depositing its own metal", "200 to 600 °C": "the cycles deposit an excess of the co-reactant's metal, off the film's composition, with solid Al2O3 favoured; the co-reactant by itself, from the clean face, goes on depositing its own metal", "625 to 650 °C": "the cycles deposit an excess of the co-reactant's metal, off the film's composition, with solid Al2O3 favoured; a dose converts or removes nearly all of the main solid within reach, so the amounts may depend on that assumed depth; the co-reactant by itself, from the clean face, goes on depositing its own metal"}, "°C": [100, 150, 200, 250, 300, 350, 400], "Cu in a cycle": [0, 0, 0.24, 1.2, 1.2, 0.92, 0.9], "Al in a cycle": [19, 200, 2100, 14000, 75000, 290000, 960000], "Cu from the precursor alone, with no sink for its carbon": [0, 0, 0, 0, 0, 0, 0], "Cu from the precursor alone, if its residues can form solids, and its carbon graphite, with no barrier": [0, 0, 0, 0, 0.0073, 0.016, 0], "atoms from AlH3(N(CH3)3) alone, in one dose after a long exposure of the clean face": [310, 6500, 67000, 340000, 1200000, 2900000, 5800000], "still_changing_in_the_last_cycle": "175 to 225 and 325 to 450 °C", "C left in broken ligands by its first dose": [11, 11, 11, 11, 11, 11, 8.5]}, "RPBE": {"outcomes": {"50 °C": "growth, off the film's composition, with solid Al2O3 favoured; the co-reactant by itself, from the clean face, goes on depositing its own metal", "75 °C": "growth, off the film's composition, with solid Al2O3 favoured; a dose converts or removes nearly all of the main solid within reach, so the amounts may depend on that assumed depth; the co-reactant by itself, from the clean face, goes on depositing its own metal", "100 to 600 °C": "the cycles deposit an excess of the co-reactant's metal, off the film's composition, with solid Al2O3 favoured; the co-reactant by itself, from the clean face, goes on depositing its own metal", "625 to 650 °C": "the cycles deposit an excess of the co-reactant's metal, off the film's composition, with solid Al2O3 favoured; a dose converts or removes nearly all of the main solid within reach, so the amounts may depend on that assumed depth; the co-reactant by itself, from the clean face, goes on depositing its own metal"}, "°C": [100, 150, 200, 250, 300, 350, 400], "Cu in a cycle": [2.5, 1.8, 1.3, 1.2, 1.2, 1.2, 0.46], "Al in a cycle": [73, 730, 2000, 2000, 1800, 1700, 1600], "Cu from the precursor alone, with no sink for its carbon": [0, 0, 0, 0, 0, 0.011, 0.011], "Cu from the precursor alone, if its residues can form solids, and its carbon graphite, with no barrier": [0, 0, 0, 0, 0, 0.016, 0.013], "atoms from AlH3(N(CH3)3) alone, in one dose after a long exposure of the clean face": [75, 740, 2000, 2000, 1800, 1700, 1600], "still_changing_in_the_last_cycle": "150 to 200 and 375 °C", "C left in broken ligands by its first dose": [3.1, 11, 11, 11, 11, 11, 11]}, "rev-vdW-DF2, if every adsorbate crowds every other": {"50 to 200 °C": "no growth of CuAl2, with solid Al2O3 favoured; the co-reactant by itself, from the clean face, goes on depositing its own metal", "225 to 325 °C": "no growth of CuAl2, with solid C favoured; the co-reactant by itself, from the clean face, goes on depositing its own metal", "350 to 650 °C": "no growth of CuAl2, with solid Al2O3 favoured; the co-reactant by itself, from the clean face, goes on depositing its own metal"}}, "one_simulated_cycle": {"about": "Cycle 100 of rev-vdW-DF2's simulation at 50 °C, on each nm². Only the largest amounts are given.", "doses": [{"dose": "Cu(acac)2", "gases_given_off_less_taken_up": {"H2(g)": 1.3, "Cu(acac)2(g)": -0.33, "AlH3(N(CH3)3)(g)": 0.11}, "left_after_its_purge": {"Al*": 13, "O*": 4.8, "H*": 4.4, "CH3CCHCCH3*": 2.2, "Al(N(CH3)3)*": 1.3, "AlH(acac)*": 0.65}, "change_in_solids": {"CuAl2(s)": 0.3, "Al(s)": -0.088}}, {"dose": "AlH3(N(CH3)3)", "gases_given_off_less_taken_up": {"H2(g)": 39, "AlH3(N(CH3)3)(g)": -27, "N(CH3)3(g)": 27, "AlH2(acac)(g)": 0.66}, "left_after_its_purge": {"Al*": 13, "O*": 4.8, "H*": 4.4, "CH3CCHCCH3*": 2.2, "Al(N(CH3)3)*": 1.2, "AlH3*": 1.0}, "change_in_solids": {"Al(s)": 26}}]}, "simulated_window_up_to_400_°C": {"rev-vdW-DF2": "none", "r²SCAN+rVV10": "none", "optB88-vdW": "none", "RPBE": "none", "agreement": "No functional has one.", "rev-vdW-DF2, if every adsorbate crowds every other": "none"}}